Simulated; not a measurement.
{"formula": "Tl2PdI4", "space_group": "P4/mmm", "property": "band gap", "method": {"name": "HSE06, without phonons or spin–orbit coupling, but for the values that name the coupling", "program": "dft", "known_error": "In our tests on nine compounds of Pd, Pt or Ir without moments, none an oxide, fluoride or chloride, HSE06 missed the measured gap by 0.3 eV on average, either way."}, "notes": ["HSE06's band edges were sought on its k-mesh, at points where the ground state's bands lie at or near their edges, and where its own levels pointed to a narrower gap. So a place that symmetry doesn't fix is usually taken from those bands, and is only rough.", "The change that spin–orbit coupling makes to the gap is from HSE06 made self-consistent with it.", "In our tests on five halides of Tl or Pb, HSE06's gap with the coupling was 0.4 to 1.0 eV narrower than the measured one.", "Coordinates of k are in the reciprocal axes of the conventional cell."], "values": {"band_gap_eV": 1.18, "gap_type": "indirect", "valence_top_at": "Γ", "conduction_bottom_at": "M", "least_direct_gap_eV": 1.46, "least_direct_gap_at": "near k = (0.5, 0.5, 0.12)", "band_gap_with_spin_orbit_eV": 1.06, "least_direct_gap_with_spin_orbit_eV": 1.33}, "structure": {"cell": {"a": 7.894, "c": 4.441}, "sites": [["Tl", "2e", 0, 0.5, 0.5], ["Pd", "1a", 0, 0, 0], ["I", "4j", 0.2358, 0.2358, 0]], "relaxed_in": "r²SCAN+rVV10", "starting_structure": "a calculated one, made by putting other elements into a structure from the Materials Project or the Crystallography Open Database and relaxing it with the learned potential PET-OMat"}, "ground_state": {"method": "r²SCAN+rVV10", "program": "dft", "energy_above_hull_meV_per_atom": 35, "band_gap_eV": 0.57, "band_gap_with_spin_orbit_eV": 0.44, "magnetic_order": "none"}, "notes_on_the_results": {"notes": ["The coupling changes the ground state's gap by at most a third, and on average narrows its direct gaps by under a third of the least one, so the bands are taken not to be inverted by it."]}, "run_times": {"this_property": ["HSE06 single point with band energies, 2 runs (7 atoms): 13 s (54 k-points, bands at 4 k-points) and 35 s (45 k-points, bands at 6 k-points) on 16 vCPUs (Intel Xeon).", "HSE06+SOC single point with band energies (7 atoms, 45 k-points, bands at 2 k-points): 92 s on 32 vCPUs (Intel Xeon).", "Together these used 62 vCPU-minutes."]}}